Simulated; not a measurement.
{"formula": "KPb2NpBr8", "space_group": "P2/m", "property": "relaxed structure and formation energy", "method": {"name": "r²SCAN+U (U = 1 eV on Np)", "program": "dft", "known_error": "On 18 oxides and halides of Np and Pu in our tests, each left out of the fit of its elements' energies, it missed measured formation enthalpies by 0.04 eV per atom on average, but, partly against estimated enthalpies, it put some halides 0.05 to 0.27 too low."}, "notes": ["A learned potential took the relaxation's first steps, and DFT finished it. No distortion of lower symmetry was looked for, except any that an order of spins or orbitals brings, so the crystal may be unstable against one.", "The values with spin–orbit coupling rest on a further run, with no atom moved and the spins started along c. All the others leave it out. Without spin–orbit coupling, the formation energy of a compound of Pb or Bi is probably too low.", "The hull is built from a list of measured and predicted phases of these elements, in the same method. Most of those were relaxed by a learned potential and then loosely by DFT, which in a few left the potential's cell as it was.", "The energies of the metals with a U, and of O₂, F₂ and Cl₂, each have a shift that is fitted to measured formation enthalpies.", "In our tests on halides, partly against estimated enthalpies, the method favoured trivalent Np too much, by up to 0.25 eV per atom, which bears on the energy above the hull.", "A label such as Br1 counts that element's sites, in the structure's order.", "The formation energy is relative to bcc K, fcc Pb, Np's fitted energy and solid Br₂.", "Our list of phases has no other structure of this formula, so none was compared.", "The moments on neptunium are the spins alone, without the orbital moment, which opposes the spin and is usually as large or larger. The real moments on neptunium, and their order, may be quite different, or they may vanish.", "Neptunium has no stable isotope, so this crystal is radioactive.", "The formation energy isn't corrected for spin–orbit coupling.", "In our tests on NpO₂ and PuO₂, the gap in r²SCAN+U was 0.9 to 1.4 eV too narrow (against the measured gaps in McCleskey et al., J. Appl. Phys. 113, 013515, 2013).", "With spin–orbit coupling a gap in r²SCAN+U is usually too narrow, so it needn't be nearer the real one than the gap without.", "r²SCAN+U can choose the wrong magnetic order, or give one to a crystal that really has none."], "caution": "Some of these results are doubtful; see the notes after them.", "values": {"formation_energy_eV_per_atom": -1.496, "energy_above_hull_meV_per_atom": 42, "band_gap_eV": 2.59, "gap_is_direct": false, "least_direct_gap_eV": 2.61, "density_g_per_cm3": 4.83, "volume_Å3_per_atom": 38.08, "magnetic_order": "ferromagnetic", "kind_of_order_is_decided_in_this_method": false, "net_moment_μB_per_formula_unit": 4.0, "band_gap_with_spin_orbit_eV": 1.71, "dimensions_of_bonding": 3, "is_polar": false, "nearest_neighbours_Å": {"Np–Br": 2.9, "Pb–Br": 2.95, "K–Br": 3.22}, "neighbours": {"K": "6 Br (2 at 3.22 and 4 at 3.23 Å) [KBr₆ octahedron, angles 78 to 102°]", "Pb": "6 Br (2 at 2.95, 2 at 3.05 and 2 at 3.18 Å) [PbBr₆ octahedron, angles 80 to 97°]", "Np": "6 Br (4 at 2.90 and 2 at 2.94 Å) [NpBr₆ octahedron]", "Br1": "2 Pb at 2.95 Å and 1 K at 3.22 Å", "Br2": "1 Np at 2.94 Å and 2 Pb at 3.18 Å", "Br3": "1 Np at 2.90 Å, 1 Pb at 3.05 Å and 1 K at 3.23 Å"}, "lowest_mixture_of_other_formulas": [{"formula": "PbBr2", "space_group": "C2/c", "share_of_atoms": 0.5, "formation_energy_eV_per_atom": -1.07, "structure_is_from": "our own calculations"}, {"formula": "K2NpBr5", "space_group": "Pnma", "share_of_atoms": 0.333, "formation_energy_eV_per_atom": -2.023, "structure_is_by_analogy": true}, {"formula": "NpBr3", "space_group": "P6_3/m", "share_of_atoms": 0.167, "formation_energy_eV_per_atom": -1.975, "structure_is_from": "the Materials Project"}], "energy_above_that_mixture_meV_per_atom": 42}, "structure": {"cell": {"a": 6.942, "b": 9.184, "c": 7.168, "beta": 90.69}, "sites": [["K", "1a", 0, 0, 0], ["Pb", "2l", 0.5, 0.2456, 0.5], ["Np", "1b", 0, 0.5, 0], ["Br", "2m", 0.2643, 0, 0.6332], ["Br", "2n", 0.2418, 0.5, 0.6663], ["Br", "4o", 0.2501, 0.2741, 0.1497]], "relaxed_in": "r²SCAN+U (U = 1 eV on Np)", "before_relaxation": {"source": "a calculated one from the Alexandria database", "space_group": "P2/m", "cell": {"a": 6.99, "b": 9.248, "c": 7.24, "beta": 90.76}, "sites": [["K", "1a", 0, 0, 0], ["Pb", "2l", 0.5, 0.2469, 0.5], ["Np", "1b", 0, 0.5, 0], ["Br", "2m", 0.2675, 0, 0.6338], ["Br", "2n", 0.2439, 0.5, 0.6745], ["Br", "4o", 0.2447, 0.2776, 0.1533]]}}, "notes_on_the_results": {"notes": ["The lowest orders that were compared lie within 1 meV per magnetic atom of each other, so in this method the crystal would order only below about 10 K, if at all, unless other pairs of spins couple more strongly.", "Through its 6 Br, Pb shares edges with 2 Pb, and corners with 4 Np. Through its 6 Br, Np shares corners with 8 Pb. That count leaves out K.", "The PbBr₂ in the mixture lies 8 meV per atom below a measured form, which is in space group Pnma (COD 9009196).", "The magnetic order is undecided, since the lowest states are too close to rank with confidence.", "The gap depends on the order: in r²SCAN+U and on the same k-points, another state, with opposed spins and no net moment, has a gap that is 0.09 eV wider.", "Occupations of the f shells' natural orbitals, out of 1 for each spin, with U = 1 eV on Np: Np, majority 1.00 × 3, 0.99, 0.04 × 2, 0.01 and minority 0.03 × 3, 0.01 × 3, 0.00. These 5f orbitals are found without spin–orbit coupling, which would mix them, so the real states are combinations of them.", "The electrons with a U may settle in several states, and this is the lowest that a search found in this cell.", "The band gap is indirect, from the zone-boundary point k = (0.5, 0.5, 0) to the zone-boundary point k = (0, 0, 0.5). Both edges of the gap belong to the majority spin. The least direct gap within one spin lies at the zone-boundary point k = (0.5, 0, 0). Here k is in the reciprocal axes of the conventional cell."]}, "run_times": {"relaxation_and_ground_state": ["The learned potential PET-OMat, first guess at the structure, which DFT may not use (12 atoms): 12 s on 4 vCPUs (AMD EPYC).", "r²SCAN+U single point, 13 runs (spin-polarised): from 30 s (24 atoms, 8 k-points, light settings) to 2.9 min (12 atoms, 24 k-points) on 4 vCPUs (Intel Xeon), summing to 13 min.", "r²SCAN+U search for the lowest filling of the orbitals, 2 runs (12 atoms, 8 k-points, spin-polarised, light settings): 57 to 59 s each on 4 vCPUs (Intel Xeon).", "r²SCAN+U relaxation, 4 runs (spin-polarised): from 2.8 min to 5.1 min (both of those: 12 atoms, 96 k-points, 2 steps) on 16 vCPUs (Intel Xeon), summing to 15 min.", "r²SCAN+U single point with band energies, 4 runs (12 atoms, spin-polarised): from 22 s (96 k-points, bands at 10 k-points) to 83 s (96 k-points, bands at 66 k-points) on 16 vCPUs, summing to 2.8 min.", "r²SCAN+U+SOC single point with band energies, 2 runs (12 atoms, 16 k-points): 92 s (bands at 16 k-points) and 22 min (with a search for the band edges over many further k-points) on 16 vCPUs.", "Together these used 12 vCPU-hours."]}}